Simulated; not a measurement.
{"formula": "Ti3MnN", "space_group": "Cmcm", "property": "magnetocrystalline anisotropy and orbital moments", "method": {"name": "r²SCAN with spin–orbit coupling, in the projected form, by second variation, summed by tetrahedra", "program": "dft", "known_error": "On 20 ferromagnetic metals in our tests, given their measured structures and orders, it had the measured easy direction for 16 and the anisotropy constant within a factor of two for 10, but another order can reverse its sign. r²SCAN has no unique form for spins that can tilt. On 60 random magnets with small cells, in the DFT code but with smearing, older PAW data and coarser k-meshes, the spin–orbit part in its multicollinear form, which we trust less, differed from the projected form's by a median of 21%, and had the other sign for 6. In the projected form, second variation came within 10% of self-consistent runs for 56 of the 58 of those that had both."}, "notes": ["These values belong to the calculated collinear order, which may well not be the real one, and another order would have others.", "The anisotropy is for 0 K, and includes the dipolar energy. We haven't tested the orbital moments against measurements.", "An element's sites are numbered as they come in the structure.", "The remaining notes are on the crystal's structure and ground state.", "A non-collinear magnetic order, of which none was calculated, may be lower.", "r²SCAN can give a metal moments that are too large, or that the real one lacks, and can choose the wrong order."], "caution": "Some of these results are doubtful; see the notes after them.", "values": {"anisotropy_constant_MJ_per_m3": 0.037, "anisotropy_energy_meV_per_magnetic_atom": 0.016, "easy_axis": "[1 0.35 0]", "hard_axis": "c", "direction_is_clear_of_the_k_point_error": true, "orbital_moments_μB": {"spins along [1 0.35 0]": {"Ti1": -0.001, "Ti2": -0.004, "Mn": 0.007}, "spins along [1 −0.21 0]": {"Ti1": -0.006, "Ti2": -0.004, "Mn": 0.009}}}, "structure": {"cell": {"a": 2.981, "b": 10.984, "c": 8.359}, "sites": [["Ti", "4c", 0, 0.0311, 0.25], ["Ti", "8f", 0, 0.3732, 0.0315], ["Mn", "4c", 0, 0.744, 0.25], ["N", "4a", 0, 0, 0]], "relaxed_in": "r²SCAN", "starting_structure": "a calculated one from the Open Quantum Materials Database"}, "ground_state": {"method": "r²SCAN", "program": "dft", "energy_above_hull_meV_per_atom": 61, "magnetic_order": "antiferromagnetic"}, "notes_on_the_results": {"notes": ["In the calculated order, spins are opposed in all of the Mn–Mn pairs at 2.98 Å. The real crystal's pattern can be another.", "Spin–orbit coupling is added to the collinear state by second variation. In r²SCAN the spin moments within atomic spheres are Ti1 ±0.18, Ti2 ±0.19, Mn ±3.45 μB.", "The easiest direction is [1 0.35 0]. Spins along [1 −0.21 0] cost 0.0158 meV per magnetic atom more, and along c, the hardest, 0.0283. The barrier between the first two is K = 0.0369 MJ/m³, to within about 0.0020 from the k-points and how they are summed. The order has less symmetry than the crystal, and this is for the domain whose spins are reversed by the shortest step along [1 −1 0] and kept by that along [110].", "In meV per magnetic atom, the energy along [1 −0.21 0] less that along [1 0.35 0] is made of −0.0050 from spin–orbit coupling in second variation with smearing, +0.0017 from removing the smearing and +0.0191 from the dipolar fields between the atoms (without a sample's shape). Half the change in each element's spin–orbit energy is Ti +0.0215, Mn −0.0266, N +0.0000. That splits what two elements cause together equally between them, and would add up to the first part if second order were exact.", "Orbital moments are means over a site's atoms, projected on orthogonalised (Löwdin) atomic orbitals, in second variation, and positive where parallel to the atom's spin.", "The elements' parts nearly cancel, so second variation may be far off a self-consistent result.", "The dipolar part is summed over the spin density of the run without spin–orbit coupling. It leaves out each atom's field on itself, taking an atom to be all the points that lie nearest to it. With touching spheres as the atoms, it would be +0.0186 meV per magnetic atom, in place of +0.0191.", "In its projected form, r²SCAN sees the spin density only along the direction that is being tested, so a tilt of the spins away from that direction has no exchange field.", "The finest k-mesh has 1,280 points. The directions' energies are summed on it by tetrahedra, which have no smearing but converge more slowly with the k-mesh. The density, the spin and orbital moments and the elements' shares have a Gaussian smearing of 0.1 eV. The PAW data and the cutoff, of 561 eV, are the defaults of the DFT code.", "The remaining notes are on the crystal's structure and ground state.", "In its magnetic order, a distortion strains the crystal by up to 0.7% and shifts atoms by up to 0.06 Å, which is averaged out in the structure that is given."]}, "run_times": {"this_property": ["r²SCAN single point (20 atoms, 160 k-points, spin-polarised): 48 s on 8 vCPUs (Intel Xeon).", "NumPy and SciPy, dipolar sum over the spin density: 9 s on 8 vCPUs (Intel Xeon).", "r²SCAN single point with force-theorem magnetic anisotropy, continued from the converged state, 2 runs (20 atoms, 160 k-points, spin-polarised): 4.1 min and 18 min (1,280-point k-mesh for the non-self-consistent bands) on 8 vCPUs (Intel Xeon).", "Together these used 3.1 vCPU-hours."]}}